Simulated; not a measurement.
{"formula": "Co(O2)F2", "space_group": "P2/c", "property": "orbital make-up of the electronic states", "method": {"name": "r²SCAN+U+rVV10 (U = 2.3 eV on Co), with Löwdin's projections of the states", "program": "our DFT code", "known_error": "In our tests on eleven compounds of Cr to Ni, VASP's U, which acts on other orbitals than our DFT code's, gave the d states 1 to 9 points more of the valence edge, in one made the lowest empty state another band's, and moved the d states' centre up by up to 0.4 eV and the anion's p down by up to 0.6 in the five where those were compared, while another choice of orbitals often changes a share by 10 to 60% of itself."}, "notes": ["Our DFT code projects the states on free atoms' orbitals, made orthogonal by Löwdin's method, and our own script averages over energy, so counts and shares are approximate.", "A shell's centre is the mean energy of the middle 80% of its filled states, over all its element's atoms, and its marks are the means around their 10% and 90% points. Its count includes its share of the bonds, so a formally empty shell has one too.", "What a shell has below the lowest energy that is counted, as in the 2s bands of N, O and F, is left out, so its count can be short.", "Energies are from the valence-band top, and states are counted down to −12 eV. A shell may have gaps between its marks, so its centre is a mean and needn't be a level. Weight in a distant band can pull a mark far out, and the centre too.", "The U lowers the filled states of the shell that it acts on and raises the empty ones, so these figures depend on its size.", "The shares of the highest filled and the lowest empty state are means over any states that are degenerate with them. Those within 0.3 eV can differ, since a flatter band nearby can outweigh that state.", "The rest of the states lies in shells that aren't named, such as most elements' outer s, or in no orbital, as between the atoms. Most metals' empty p shells aren't projected on, so their neighbours' counts and shares take in part of that weight.", "The remaining notes are on the crystal's structure and ground state.", "In our tests on oxides, the gap in r²SCAN with a U missed measured ones by 0.5 eV on average, and was about as often too wide as too narrow.", "r²SCAN+U+rVV10 can choose the wrong magnetic order, or give one to a crystal that really has none."], "caution": "The crystal's structure or ground state is in some doubt; see the notes after the results.", "structure": {"cell": {"a": 7.969, "b": 3.131, "c": 5.445, "beta": 90.74}, "sites": [["Co", "2e", 0, 0.2495, 0.25], ["O", "4g", 0.4243, 0.1904, 0.2483], ["F", "4g", 0.1196, 0.2508, 0.9191]], "relaxed_in": "r²SCAN+U+rVV10 (U = 2.3 eV on Co)", "starting_structure": "a calculated one from the Alexandria database"}, "values": {"filled_shells": {"Co 3d": {"electrons_per_atom": 7.1, "centre_eV": -2.26, "lower_mark_eV": -5.5, "upper_mark_eV": -0.3}, "O 2p": {"electrons_per_atom": 3.7, "centre_eV": -4.62, "lower_mark_eV": -7.2, "upper_mark_eV": -0.1}, "F 2p": {"electrons_per_atom": 5.7, "centre_eV": -4.15, "lower_mark_eV": -5.8, "upper_mark_eV": -1.9}}, "shares_within_0.3_eV_of_the_valence_band_top_percent": {"O 2p": 70, "Co 3d": 26, "F 2p": 3}, "shares_within_0.3_eV_of_the_conduction_band_bottom_percent": {"O 2p": 98, "the rest": 2}, "shares_of_the_highest_filled_state_percent": {"O 2p": 99}, "shares_of_the_lowest_empty_state_percent": {"O 2p": 97, "the rest": 2}, "other_spins_edge_below_the_valence_band_top_eV": 0.0, "other_spins_edge_above_the_conduction_band_bottom_eV": 0.01, "top_and_bottom_have_opposite_spins": true}, "ground_state": {"method": "r²SCAN+U+rVV10", "program": "our DFT code", "energy_above_hull_meV_per_atom": 8, "magnetic_order": "ferrimagnetic", "kind_of_order_is_decided_in_this_method": false}, "notes_on_the_results": {"notes": ["The remaining notes are on the crystal's structure and ground state.", "The crystal's relaxation began in space group P-1 with 5 atoms in the primitive cell, and didn't keep that symmetry.", "The crystal holds O₂ or O₃ units that are hardly reduced. They gain from oxygen's fitted energy without having reacted, so it looks more stable than it is.", "The magnetic order is undecided, since the orders that were compared may have ended in different structures or states.", "The electrons with a U may settle in several states, and this is the lowest that a search found in this cell."]}, "run_times": {"this_property": ["Our DFT code, r²SCAN+U+rVV10 single point with density of states (20 atoms, 80 k-points, 630-point k-mesh for the density of states, spin-polarised): 4.3 min on 16 vCPUs (Intel Xeon)."]}}